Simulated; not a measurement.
{"formula": "BaPtPuO6", "space_group": "P-31c", "property": "relaxed structure and formation energy", "method": {"name": "r²SCAN", "program": "dft", "known_error": "On compounds of Pa to Cm in our tests, with or without rVV10, it missed over 50 measured formation enthalpies by 0.07 to 0.08 eV per atom and 147 volumes by 2.2% on average."}, "notes": ["A learned potential took the relaxation's first steps, and DFT finished it. No distortion of lower symmetry was looked for, except any that an order of spins or orbitals brings, so the crystal may be unstable against one.", "The values with spin–orbit coupling rest on a further run, with no atom moved and the spins started along c. All the others leave it out. With Pa to Cm we haven't tested the coupling's effect on the formation energy against measurement, and it can differ much between functionals and between programs.", "The hull is built from a list of measured and predicted phases of these elements, in the same method. Most of those were relaxed by a learned potential and then loosely by DFT, which in a few left the potential's cell as it was.", "In our tests the cohesive energies of 22 transition metals missed by 0.4 eV per atom on average, and a compound carries its elements' errors in proportion.", "In our tests the cohesive energies of Th to Cm missed by up to 1 eV per atom.", "The density takes Pu's mass number as 244.", "The formation energy is relative to bcc Ba, fcc Pt, distorted δ-Pu (not its usual form, antiferromagnetic in r²SCAN, unlike the real metal) and O₂ molecules.", "Our list of phases has no other structure of this formula, so none was compared.", "A partly filled 5f shell has several states in r²SCAN, and a calculation can end in one that is up to 0.1 eV per atom above the lowest, with another gap and another ranking of the magnetic orders.", "The moments on plutonium are the spins alone, without the orbital moment, which opposes the spin and is usually as large or larger. The real moments on plutonium, and their order, may be quite different, or they may vanish.", "Plutonium has no stable isotope, so this crystal is radioactive.", "r²SCAN can choose the wrong magnetic order, or give one to a crystal that really has none."], "caution": "Some of these results are doubtful; see the notes after them.", "structure": {"cell": {"a": 5.338, "c": 11.898}, "sites": [["Ba", "2b", 0, 0, 0], ["Pt", "2c", "1/3", "2/3", 0.25], ["Pu", "2d", "2/3", "1/3", 0.25], ["O", "12i", 0.0091, 0.3676, 0.1546]], "relaxed_in": "r²SCAN", "before_relaxation": {"source": "a calculated one from the Alexandria database", "space_group": "P-31c", "cell": {"a": 5.387, "c": 12.023}, "sites": [["Ba", "2b", 0, 0, 0], ["Pt", "2c", "1/3", "2/3", 0.25], ["Pu", "2d", "2/3", "1/3", 0.25], ["O", "12i", 0.0062, 0.367, 0.1541]]}}, "values": {"formation_energy_eV_per_atom": -2.138, "energy_above_hull_meV_per_atom": 86, "cohesive_energy_eV_per_atom": 5.25, "band_gap_eV": 0.76, "gap_is_direct": false, "least_direct_gap_eV": 0.8, "density_g_per_cm3": 7.61, "volume_Å3_per_atom": 16.31, "magnetic_order": "ferromagnetic", "kind_of_order_is_decided_in_this_method": false, "net_moment_μB_per_formula_unit": 2.0, "formation_energy_with_spin_orbit_eV_per_atom": -2.202, "band_gap_with_spin_orbit_eV": 0.68, "dimensions_of_bonding": 3, "is_polar": false, "nearest_neighbours_Å": {"Pt–O": 2.02, "Pu–O": 2.08, "Ba–O": 2.67}, "neighbours": {"Ba": "6 O at 2.67 Å [BaO₆ octahedron, angles 78 to 102°]", "Pt": "6 O at 2.02 Å [PtO₆ octahedron, angles 84 to 93°]", "Pu": "6 O at 2.08 Å [PuO₆ octahedron, angles 81 to 94°]", "O": "1 Pt at 2.02 Å, 1 Pu at 2.08 Å and 1 Ba at 2.67 Å"}, "shortest_distances_of_other_pairs_Å": {"Pt–Pu": 3.08}, "lowest_mixture_of_other_formulas": [{"formula": "BaPuO4", "space_group": "Pbcm", "share_of_atoms": 0.667, "formation_energy_eV_per_atom": -3.025, "structure_is_by_analogy": true}, {"formula": "PtO2", "space_group": "Pnnm", "share_of_atoms": 0.333, "formation_energy_eV_per_atom": -0.625, "structure_is_from": "the Materials Project"}], "energy_above_that_mixture_meV_per_atom": 86}, "notes_on_the_results": {"notes": ["Another state ties with parallel spins, which are shown by convention.", "The lowest orders that were compared lie within 1 meV per magnetic atom of each other, so in this method the crystal would order only below about 10 K, if at all, unless other pairs of spins couple more strongly.", "Through its 6 O, Ba shares corners with 6 Pt and 6 Pu. Through its 6 O, Pt shares edges with 3 Pu, and corners with 6 Ba. Through its 6 O, Pu shares edges with 3 Pt, and corners with 6 Ba.", "The magnetic order is undecided, since the lowest states are too close to rank with confidence.", "The gap depends on the order: in r²SCAN and on the same k-points, another state, with opposed spins and no net moment, has a gap that is 0.06 eV wider.", "A distortion to a lower symmetry strains the crystal by up to 0.4% and shifts atoms by up to 0.04 Å, which is averaged out in the structure that is given. Before that averaging, Pu has 6 O (2 at 2.07, 2 at 2.08 and 2 at 2.10 Å).", "The band gap is indirect, from Γ to M. Both edges of the gap belong to the majority spin. The least direct gap within one spin lies at Γ. r²SCAN puts the filled 5f levels of plutonium too high and the empty ones too low, so the real gap may be much wider than r²SCAN's, as it was by 1.5 to 2 eV in our tests of three dioxides.", "Spin–orbit coupling changes the gap by at most a third, and on average narrows the direct gaps by under a third of the least one, so the bands are taken not to be inverted by it."]}, "run_times": {"relaxation_and_ground_state": ["The learned potential PET-OMat, first guess at the structure, which DFT may not use (18 atoms): 8 s on 4 vCPUs (AMD EPYC).", "r²SCAN single point, 11 runs (18 atoms): from 22 s (75 k-points, light settings) to 2.0 min (75 k-points, spin-polarised, light settings) on 4 vCPUs (Intel Xeon), summing to 13 min.", "r²SCAN single point, 26 runs (spin-polarised): from 20 s (18 atoms, 72 k-points, light settings) to 5.4 min (36 atoms, 36 k-points, light settings) on 16 vCPUs (Intel Xeon), summing to 42 min.", "r²SCAN relaxation, 3 runs (spin-polarised): from 96 s (18 atoms, 196 k-points, 6 steps) to 6.4 min (36 atoms, 32 k-points, 8 steps) on 16 vCPUs (Intel Xeon), summing to 11 min.", "r²SCAN single point with band energies, 3 runs (18 atoms, spin-polarised): from 38 s (48 k-points, bands at 14 k-points) to 76 s (147 k-points, bands at 17 k-points) on 16 vCPUs (Intel Xeon), summing to 3.1 min.", "r²SCAN+SOC single point with band energies, 2 runs (18 atoms, 48 k-points): 5.1 min (bands at 14 k-points) and 35 min (with a search for the band edges over many further k-points) on 16 vCPUs (Intel Xeon).", "Together these used 27 vCPU-hours."]}}